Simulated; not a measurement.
{"formula": "Ti2CN", "space_group": "P4/mmm", "property": "surface energy and work function", "of": {"face": "(1 1 0)", "termination": "Ti2CN, with Ti2CN at 2.14 Å beneath it as cut"}, "method": {"name": "r²SCAN on a slab", "program": "dft", "known_error": "In our r²SCAN tests, work functions were 0.2 eV too low on average and up to 0.7 (37 faces of 16 crystals), and five elements' mean surface energies within 21% of measurement; compounds' are untested."}, "notes": ["The surface stress is rough: in our test on one face of a metal, it went from 0.8 to 1.9 N/m with the mesh and the thickness.", "The cut breaks 43.7 Ti–Ti (3.02 Å), 10.9 Ti–C (2.14 Å) and 10.9 Ti–N (2.14 Å) bonds per nm², for the two new faces together.", "The slab is bare and stoichiometric. A learned potential (PET-OMat) chose its cut and starting positions, from which r²SCAN relaxed it. A reconstruction may have been missed, and no other thickness was tried."], "caution": "The crystal's structure or ground state is in some doubt; see the notes after the results.", "structure": {"cell": {"a": 3.025, "c": 4.275}, "sites": [["Ti", "1a", 0, 0, 0], ["Ti", "1d", 0.5, 0.5, 0.5], ["C", "1b", 0, 0, 0.5], ["N", "1c", 0.5, 0.5, 0]], "relaxed_in": "r²SCAN", "starting_structure": "an ordered model of a disordered alloy, made by putting other elements into a structure from the Materials Project or the Crystallography Open Database and relaxing it with the learned potential PET-OMat", "slab": {"atoms": 28, "thickness_A": 15.0, "surface_cell": {"a": 4.28, "b": 4.28, "gamma": 90.0}}}, "values": {"surface_energy_J_per_m2": 1.56, "work_function_eV": 3.47, "tensile_surface_stress_averaged_over_directions_N_per_m": 3.8, "outer_atoms_move_out_from_slab_middle_A": {"Ti": -0.1, "N": -0.03, "C": 0.06}}, "ground_state": {"method": "r²SCAN", "program": "dft", "energy_above_hull_meV_per_atom": 6, "magnetic_order": "none"}, "notes_on_the_results": {"notes": ["The remaining notes are on the crystal's structure and ground state.", "The crystal lies 6 meV per atom above another structure of this formula, one from our own calculations in space group I4_1/amd."]}, "run_times": {"this_property": ["The learned potential PET-OMat, first guess at the structure, which DFT may not use (4 atoms): 8 s on 4 vCPUs (Intel Xeon).", "The learned potential PET-OMat, screening and relaxations of candidate slabs, 3 runs (at most 112 atoms): from 21 s (1 face) to 65 s (12 faces) on 16 vCPUs, summing to 1.9 min.", "r²SCAN relaxation in a fixed cell, 3 runs (cell with vacuum): from 9 s (16 atoms, 144 k-points, 5 steps) to 29 s (40 atoms, 54 k-points, 6 steps) on 16 vCPUs (AMD EPYC), summing to 51 s.", "r²SCAN single point, 3 runs: from 9 s (8 atoms, 2,574 k-points) to 29 s (40 atoms, 117 k-points, cell with vacuum) on 16 vCPUs (AMD EPYC), summing to 59 s.", "r²SCAN single point, 3 runs: from 8 s (4 atoms, 5,184 k-points) to 18 s (16 atoms, 324 k-points, cell with vacuum) on 4 vCPUs (AMD EPYC), summing to 43 s.", "Together these used 63 vCPU-minutes.", "These runs were for 3 cuts of its faces together."]}}